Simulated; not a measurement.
{"formula": "Bi2MnTe4", "space_group": "R-3m", "property": "orbital make-up of the electronic states", "method": {"name": "r²SCAN+rVV10, with Löwdin's projections of the states", "program": "our DFT code", "known_error": "In our tests on 61 crystals, our DFT code and VASP agreed within 0.05 eV on a centre and 1 point on a share nine times in ten, but another choice of orbitals often changes a share by 10 to 60% of itself, and typically moves a centre by 0.1 eV, or by 0.3 for an early metal's d and 0.7 for a metal's p."}, "notes": ["Our DFT code projects the states on free atoms' orbitals, made orthogonal by Löwdin's method, and our own script averages over energy, so counts and shares are approximate.", "A shell's centre is the mean energy of the middle 80% of its filled states, over all its element's atoms, and its marks are the means around their 10% and 90% points. Its count includes its share of the bonds, so a formally empty shell has one too.", "Energies are from the valence-band top, and states are counted down to −12 eV, or −17 for Bi 6s, Bi 6p, Te 5s and Te 5p. A shell may have gaps between its marks, so its centre is a mean and needn't be a level. Weight in a distant band can pull a mark far out, and the centre too.", "The shares of the highest filled and the lowest empty state are means over any states that are degenerate with them. Those within 0.3 eV can differ, since a flatter band nearby can outweigh that state.", "The rest of the states lies in shells that aren't named, such as most elements' outer s, or in no orbital, as between the atoms. Most metals' empty p shells aren't projected on, so their neighbours' counts and shares take in part of that weight.", "These states are calculated without spin–orbit coupling, which would split Bi 6p and Te 5p, and could mix or swap the make-up of the band edges.", "The remaining notes are on the crystal's structure and ground state.", "Without spin–orbit coupling, the gap in r²SCAN+rVV10 of a compound of Pb, Bi or Po can be far wider than the real one, as it is in PbTe and Bi₂Te₃.", "With spin–orbit coupling a gap in r²SCAN+rVV10 is usually too narrow, so it needn't be nearer the real one than the gap without.", "r²SCAN+rVV10 can choose the wrong magnetic order, or give one to a crystal that really has none."], "structure": {"cell": {"a": 4.311, "c": 41.716}, "sites": [["Bi", "6c", 0, 0, 0.4217], ["Mn", "3a", 0, 0, 0], ["Te", "6c", 0, 0, 0.1299], ["Te", "6c", 0, 0, 0.2963]], "relaxed_in": "r²SCAN+rVV10", "starting_structure": "a measured one from the Crystallography Open Database"}, "values": {"filled_shells": {"Bi 6s": {"electrons_per_atom": 2.0, "centre_eV": -10.98, "lower_mark_eV": -13.1, "upper_mark_eV": -4.9}, "Bi 6p": {"electrons_per_atom": 2.6, "centre_eV": null, "lower_mark_eV": null, "upper_mark_eV": -1.8}, "Mn 3d": {"electrons_per_atom": 5.4, "centre_eV": -3.48, "lower_mark_eV": -4.3, "upper_mark_eV": -1.8}, "Te 5s": {"electrons_per_atom": 1.9, "centre_eV": -10.96, "lower_mark_eV": -12.6, "upper_mark_eV": -7.8}, "Te 5p": {"electrons_per_atom": 4.5, "centre_eV": -2.55, "lower_mark_eV": -4.9, "upper_mark_eV": -0.8}}, "shares_within_0.3_eV_of_the_valence_band_top_percent": {"Te 5p": 79, "Mn 3d": 8, "Bi 6s": 7, "Bi 6p": 4, "Te 5s": 1, "the rest": 2}, "shares_within_0.3_eV_of_the_conduction_band_bottom_percent": {"Bi 6p": 50, "Te 5p": 22, "Mn 3d": 6, "Te 5s": 5, "Bi 6s": 1, "the rest": 16}, "shares_of_the_highest_filled_state_percent": {"Te 5p": 83, "Bi 6s": 13, "the rest": 4}, "shares_of_the_lowest_empty_state_percent": {"Bi 6p": 44, "Te 5p": 25, "Te 5s": 5, "Bi 6s": 2, "the rest": 24}}, "ground_state": {"method": "r²SCAN+rVV10", "program": "our DFT code", "energy_above_hull_meV_per_atom": 14, "magnetic_order": "antiferromagnetic"}, "notes_on_the_results": {"notes": ["Part of Bi 6p lies far down, among the s bands, which pull its lower mark down to −9.3 eV, and can pull its centre too, which comes out at −3.79 eV, so neither is given as a value."]}, "run_times": {"this_property": ["Our DFT code, r²SCAN+rVV10 single point with density of states (14 atoms, 8×8×8 k-mesh, 15×15×15 k-mesh for the density of states, spin-polarised): 4.3 min on 16 vCPUs (Intel Xeon)."]}}